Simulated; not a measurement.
{"film": "amorphous InGaZnO₄ of low density (4.75 g/cm³)", "defect": "one added Cl", "series": "Added Cl atoms in amorphous InGaZnO₄ of low density (4.75 g/cm³), from site to site", "method": "Plane-wave PAW DFT in our DFT code, at the one k-point (¼, ¼, ¼) and at the film's own fixed lattice. r²SCAN found the structures, with the middle of a smooth cutoff at 330 eV in the searches and then at 540 eV. HSE06, DD-PBE0 and HISS are single points at those structures, at 510 eV. DD-PBE0 has 1/ε∞ = 0.337 of exact exchange, by the film's calculated ε∞, and HISS is a double range-separated hybrid. An even number of electrons was relaxed without spin, and then tested for a lower magnetic state in r²SCAN, but not in the hybrids. \"HSE06, relaxed\" is no single point, but has each structure converged again in HSE06. At each charge DFT relaxed starting structures about the site. Where a first round of those gave a form of the wanted sort, with an even number of electrons, a learned potential proposed more. The lowest form of that sort was taken, which needn't be the lowest in the cell. Where hops were searched, it then settled, step by step, into any lower minimum that it reaches with its charge kept, either over less than 0.2 eV or, if that minimum is no hop away, by a way no higher than its lowest hop. The film wasn't annealed about it. Only the ion Cl⁻ was searched, between the film's atoms or in the place of an O that it pushes out. The first starts lay within about 3.5 Å of the chosen O, and were followed wherever they relaxed to. A formation energy has the Fermi level at the same method's conduction edge, counts Cl from ½Cl₂ at rest, and has Kumagai and Oba's correction for a charge's images. The edges are from a 2×2×2 mesh through Γ. Electrons that spread over more than a quarter of the atoms are the band's, and give no value. Atoms' charges and spins, lengths and harmonic wavenumbers are r²SCAN's, the last with all but the defect's own atoms held. A free energy adds the ideal gases, those atoms' modes and an O₂'s spin states, less the chosen O's three modes for each O of the film that those atoms include or replace, and no other change in the film's vibrations or edges. To see whether the glass itself had relaxed, each of r²SCAN's forms was undone and relaxed, which can miss a gain. A form one hop away wasn't, and may include one. It's the end of a hop that was recorded, and others may end lower. In, Ga and Zn count as bonded to O, F or N within 2.65, 2.35 and 2.5 Å, and to Cl within 0.35 more. Two anions are bonded within 2.1 Å, or 2.3 with Cl. A metal's count of O leaves out an added O₂. Its bond to O is broken or made if it passes that length by 0.15 Å on both sides. Coordinates are in Å from the middle of the defect's anions, or from the O that has most of a lone hole, as are a form's distances to the chosen site and to other forms. The film's change leaves out any atom that is added or taken out, with its bonds.", "film's_making": "The film is modelled by 8 cubic, periodic and stoichiometric cells of 168 atoms, with no surface and no hydrogen of their own. A learned potential cooled each from a melt, at 10 K/ps from 1,900 to 700 K, in a swollen box that it then released, which left it less dense, with wider voids. r²SCAN relaxed the cells to zero pressure, though a cube keeps a shear stress of about 1 GPa, and aged them: it put a vacancy (neutral, and +2) or a proton at each O, or a hydride beside each metal atom, relaxed, undid that and relaxed again, and kept any form that was over 0.04 eV lower with no O–O or metal–metal bond. A wider search can still find lower ones. A sputtered or ALD film isn't made so, and its structure may differ.", "known_errors": "At 30 sites of ten such defects in three compositions, r²SCAN's search was repeated with up to twice the starts and other random shakes. Of their 55 forms, 51 kept their energy within 0.05 eV. The other four differed by 0.3 to 0.5 eV (20 to 35% of r²SCAN's mean gap), two each way, so a search can miss a lower form. In cells four times as large, relaxed again in r²SCAN at the lower cutoff and with no new search, 55 formation energies moved by 0.13 eV, and 39 levels by 0.12 (root mean squares; both about 9% of that gap). Those of charged added O, of two holes and of two trapped electrons moved by up to 0.5. At the same structures, 16 r²SCAN levels differed in VASP by 0.04 eV, and 47 formation energies by 0.08 (root mean squares; 3 and 6% of that gap).", "lab_check": "No energy or level of this defect in an amorphous film was compared with a measurement, so those and their trends with composition are unchecked. In crystals, the enthalpies of making ZnCl₂, GaCl₃ and InCl₃ from their metals' oxides and Cl₂, with O₂ given off, were compared with measured ones, at 298 K and with r²SCAN's harmonic modes. HSE06's were 0.06 eV off for each Cl (a root mean square; 25% of these small enthalpies), within our bar of 0.2 eV, r²SCAN's 28%, DD-PBE0's 24% and HISS's 9%. HSE06's changes between metals were off by 12% of the measured changes, within our bar of 50%. None has dispersion, which would lower these open crystals, so errors may cancel there. HSE06's gap of amorphous InGaZnO₄ is 21% under measured ones, and DD-PBE0's and HISS's are 8 to 9% over.", "cell": {"atoms": "In24 Ga24 Zn24 O96", "side_Å": 13.91, "film's_density_g/cm³": 4.75}, "site": "cell 2, site 135, an O that was chosen at random, apart from its cell's others", "cell's_gap_eV": {"r²SCAN": 1.58, "HSE06": 2.71, "DD-PBE0": 4.26, "HISS": 3.59, "HSE06, relaxed": 2.72}, "calculated_static_permittivity_in_the_correction": 8.0, "charges": [{"charge": "−1", "starting_structures": "45", "it_is": "a chloride ion", "its_anions": [{"atom": "Cl", "its_metals_(and_how_many_O_each_has)": "Zn at 2.42 Å (3 O), In at 2.66 Å (4 O)", "Bader_charge_e": -0.67}], "from_the_chosen_site_Å": 4.66, "film's_change": {"furthest_move": "O by 0.98 Å", "move_over_0.5_Å": "4 O, 1 Zn and 1 In", "bonds_broken": "2 In–O and 1 Zn–O", "bonds_made": "1 In–O"}, "atoms_within_3.5_Å_xyz": "Cl 0.00 0.00 0.00; Zn 1.26 2.03 0.42; In -1.82 -0.69 1.81; O -2.67 1.11 1.18; O 1.81 1.32 2.18; O 2.66 1.65 -0.88; Zn 2.61 -0.12 -2.04; O 1.99 -1.94 -1.87; O -2.34 -2.45 0.77", "its_own_atoms'_wavenumbers_cm⁻¹": [192, 168, 85], "formation_energy_eV": {"r²SCAN": -1.61, "HSE06": -1.74, "DD-PBE0": -2.36, "HISS": -2.12, "HSE06, relaxed": -1.77}, "of_which_the_images'_correction_in_r²SCAN_eV": 0.17, "to_add_for_a_free_energy_eV": {"against": "1 bar of Cl₂"}}], "notes": ["At charge −1, this is the form into which it settled while its hops were searched, 0.11 eV under the first search's lowest in r²SCAN.", "At charge −1, the film doesn't go back once the defect is undone, but in r²SCAN stays 0.06 eV over where it began."], "note_on_the_runs": "A run of rough relaxations has up to four, with the time of all and the steps of the longest.", "run_times": ["rough r²SCAN relaxations of a search, in our DFT code, 15 runs (168 to 169 atoms): 132 to 4,557 s each on 4 vCPUs (AMD EPYC, Intel Xeon).", "relaxations with a learned potential, and not DFT (169 atoms): 8 s on one shared H100.", "r²SCAN relaxation and single point, in our DFT code, 3 runs (168 to 169 atoms): 288 to 310 s each on 8 vCPUs (AMD EPYC, Intel Xeon).", "single points in HSE06, DD-PBE0, HISS, with the search for lower states, in our DFT code, 2 runs (169 atoms): 46 to 47 s each on one H100.", "HSE06 relaxation and single point, in our DFT code, 2 runs (169 atoms): 24 to 28 s each on one H100.", "r²SCAN force constants by finite differences, in our DFT code, 3 runs (168 to 169 atoms): 310 to 697 s each on 8 vCPUs (AMD EPYC, Intel Xeon).", "the molecule Cl₂ in each method, with its modes, in our DFT code (2 atoms): 190 s on 8 vCPUs (Intel Xeon).", "rough r²SCAN relaxations of a search, in our DFT code (168 atoms): 14 s on one H200.", "r²SCAN relaxation and single point, in our DFT code (168 atoms): 16 s on one H200.", "single points in HSE06, DD-PBE0, HISS, with the search for lower states, in our DFT code (168 atoms): 40 s on one H200.", "HSE06 relaxation and single point, in our DFT code (168 atoms): 22 s on one H200.", "single points in r²SCAN, HSE06, DD-PBE0, HISS, with the search for lower states, in our DFT code (168 atoms): 138 s on one H200.", "single points in HSE06, with the search for lower states, in our DFT code (168 atoms): 42 s on one H200."]}